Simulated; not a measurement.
{"formula": "HfO2", "space_group": "Pbca", "property": "Seebeck coefficient against doping and temperature", "of": {"carriers": "electrons"}, "method": {"name": "Boltzmann equation at a constant relaxation time, on HSE06's bands with spin–orbit coupling, as our own script fitted them to its levels and r²SCAN's", "program": "The DFT code and BoltzTraP2 26.3.1", "known_error": "In our only tests with gaps over 1 eV in r²SCAN, on three oxides and TiCoSb, whose gaps reach 2.2 eV, it fell short of all 14 measured coefficients, typically by a third. Our checks add no k-points between the lines that a note describes, so a value can occasionally be off by several times what they show, above all where many bands cross near an edge, as in a supercell."}, "notes": ["Each mass is that of one parabolic band with as many electrons and the same conductivity or Seebeck coefficient.", "The values without an axis are for grains of all orientations side by side.", "While one sign of carrier conducts, the coefficient depends on how the relaxation time changes with energy, and not on its length. The second set of values has scattering in proportion to the density of states, which in doped crystals missed measurements by more, nearly always falling short, and sometimes had the wrong sign.", "The highest power factor is sought among the dopings of 10¹⁷ to 10²¹ per cm³ that give the coefficient the carriers' own sign, and leave the Fermi level within 0.5 eV of the gap.", "Doping only moves the Fermi level in the static crystal's bands, which is crude at 10²¹ per cm³. Phonon drag and polarons are left out, and whether the crystal can be so doped or so heated isn't calculated.", "The remaining notes are on the crystal's structure and ground state.", "A crystal with this formula and space group has been made, but this one began from another, predicted structure, and needn't have the same arrangement of atoms.", "The gap in r²SCAN is typically 20 to 30% too narrow, by our tests."], "structure": {"cell": {"a": 5.162, "b": 5.293, "c": 10.143}, "sites": [["Hf", "8c", 0.041, 0.1575, 0.138], ["O", "8c", 0.1716, 0.6642, 0.5329], ["O", "8c", 0.2471, 0.5878, 0.7761]], "relaxed_in": "r²SCAN", "starting_structure": "a calculated one from the Materials Project"}, "values": {"net_doping_per_cm3": [1e+18, 1e+19, 1e+20, 1e+21], "seebeck_coefficient_microvolt_per_K": {"300 K": [-541, -344, -163, -58], "600 K": [-645, -448, -256, -108], "900 K": [-711, -513, -318, -146]}, "seebeck_coefficient_with_scattering_by_density_of_states_microvolt_per_K": {"300 K": [-486, -290, -112, -9], "600 K": [-574, -377, -185, -36], "900 K": [-632, -434, -239, -67]}, "seebeck_coefficient_by_axis_microvolt_per_K": {"a": {"300 K": [-536, -340, -158, -46], "600 K": [-633, -435, -244, -92], "900 K": [-696, -498, -303, -133]}, "b": {"300 K": [null, -340, -158, -60], "600 K": [-643, -445, -255, -117], "900 K": [-717, -519, -326, -161]}, "c": {"300 K": [null, null, -168, -63], "600 K": [-653, -455, -264, null], "900 K": [-716, -518, -323, -147]}}, "conductivity_over_relaxation_time_1e18_per_ohm_m_s": {"300 K": [0.019, 0.19, 1.8, 13], "600 K": [0.016, 0.16, 1.6, 12], "900 K": [0.013, 0.13, 1.3, 10]}, "conductivity_over_relaxation_time_by_axis_1e18_per_ohm_m_s": {"a": {"300 K": [0.017, 0.17, 1.6, 10], "600 K": [0.014, 0.14, 1.3, 9.1], "900 K": [0.01, 0.1, 1.0, 7.6]}, "b": {"300 K": [null, 0.12, 1.1, 7.7], "600 K": [0.0099, 0.098, 0.94, 7.4], "900 K": [0.0081, 0.081, 0.79, 6.6]}, "c": {"300 K": [null, null, 2.7, 22], "600 K": [0.025, 0.25, 2.4, 20], "900 K": [0.021, 0.21, 2.0, 17]}}, "fermi_level_above_the_conduction_band_bottom_eV": {"300 K": [-0.1, -0.04, 0.04, 0.2], "600 K": [-0.26, -0.14, -0.01, 0.17], "900 K": [-0.45, -0.27, -0.09, 0.13]}, "conductivity_mass_in_electron_masses": {"300 K": [1.5, 1.5, 1.6, 2.1], "600 K": [1.8, 1.8, 1.8, 2.3], "900 K": [2.2, 2.2, 2.2, 2.7]}, "seebeck_mass_in_electron_masses": {"300 K": [1.4, 1.5, 1.5, 2.0], "600 K": [1.6, 1.6, 1.7, 2.0], "900 K": [1.8, 1.8, 1.8, 2.0]}, "highest_power_factor_over_relaxation_time_1e10_W_per_m_K2_s": {"300 K": 4.9, "600 K": 14, "900 K": 23}, "doping_at_that_power_factor_per_cm3": {"300 K": 2e+20, "600 K": 7e+20, "900 K": 9e+20}, "seebeck_coefficient_at_that_power_factor_microvolt_per_K": {"300 K": -133, "600 K": -125, "900 K": -156}, "gap_of_these_bands_eV": 5.66}, "ground_state": {"method": "r²SCAN", "program": "dft", "energy_above_hull_meV_per_atom": 10, "magnetic_order": "none"}, "notes_on_the_results": {"notes": ["The bands are r²SCAN's, corrected by a fit to HSE06's own levels at 38 k-points. Near the edges the fit misses a point that is left out of it by about 1 meV, on average.", "The bands have a gap of 5.66 eV, against a gap of 4.55 eV in r²SCAN with spin–orbit coupling.", "Within 0.3 eV of their bottom, the conduction bands have minima at Γ (one valley).", "The sums count the calculated bands' states within 1.2 eV of the band edges, with BoltzTraP2's limit on the Fermi function's argument (fd._FD_XMAX) set to 60. For the second set, our script finds the mean squared velocity at each energy in bins of 0.005 meV, on up to eight randomly shifted k-meshes.", "BoltzTraP2 interpolated the bands from 263 k-points that symmetry leaves distinct, and misses further points near the edges by about 1 meV. The crystal's lattice planes lie up to 10.1 Å apart, so each k-point near a band edge was put on a line of 12 across the zone, at right angles to those planes. As a check, the sums were repeated with lines of half as many, and with a Fourier series that is smoother from one line to the next, each time with other random shifts. That changes the given tables of Seebeck coefficients and conductivities by 5% or less, with a coefficient's size taken as at least 86 μV/K and at most 500. Any that it changes by over 5%, or doesn't give, is null, as is an axis's coefficient wherever its conductivity is. So is any mass or power factor that rests on one, or itself changes by over 10%, or whose best doping isn't settled.", "The remaining notes are on the crystal's structure and ground state.", "The crystal lies 10 meV per atom above another structure of this formula, a measured one (COD 1528988) in space group P2_1/c."]}, "run_times": {"this_property": ["r²SCAN+SOC single point with band energies, 6 runs (24 atoms, 36 k-points): from 15 s (bands at 5 k-points) to 77 s (bands at 36 k-points) on 16 vCPUs, summing to 3.9 min.", "Gaussian-process model of a hybrid's correction to the bands, 3 runs: 1 to 2 s each on 4 vCPUs (AMD EPYC), summing to 5 s.", "HSE06+SOC single point with band energies, 5 runs (24 atoms, 18 k-points, bands at 6 k-points, light settings): 85 s to 4.6 min each on 32 vCPUs, summing to 18 min.", "r²SCAN+SOC single point with band energies, 4 runs (24 atoms, 36 k-points): from 59 s to 3.3 min (both of those: bands at 44 k-points) on 16 vCPUs (Intel Xeon), summing to 6.6 min.", "BoltzTraP2, band interpolation and Boltzmann transport, 3 runs (24 atoms, 20 bands): from 24 s (263 irreducible k-points) to 43 s (161 irreducible k-points) on 4 vCPUs, summing to 1.8 min.", "BoltzTraP2, band interpolation and search for valleys (24 atoms, 20 bands, 92 irreducible k-points): 4 s on 4 vCPUs (Intel Xeon).", "Together these used 12 vCPU-hours."]}}